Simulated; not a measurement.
{"formula": "LiSr2B5O10", "space_group": "P2_1/m", "property": "spin–orbit splittings at the band edges", "method": {"name": "r²SCAN with spin–orbit coupling", "program": "dft", "known_error": "In our tests on 11 semiconductors with no atom heavier than tellurium, r²SCAN's split-off energies were typically 5% under the measured ones (in Carrier and Wei, arXiv:cond-mat/0403409), while its gaps are usually too narrow, and its spin splittings have had only one test against measurement (Sakano et al., arXiv:1205.3005)."}, "notes": ["The bands, and so the gap, were made self-consistent with spin–orbit coupling, with no atom moved.", "The crystal has an inversion, which with time reversal keeps every level twofold, so no band's spins are split.", "Coordinates of k are in the reciprocal axes of the conventional cell.", "The remaining notes are on the crystal's structure and ground state.", "The gap in r²SCAN is typically 20 to 30% too narrow, by our tests."], "values": {"r²SCAN_gap_without_the_coupling_eV": 5.85, "r²SCAN_gap_with_the_coupling_eV": 5.86, "valence_top_at": "zone-boundary point k = (0, 0, 0.5)", "conduction_bottom_at": "Γ", "valence_spin_splitting_meV": 0, "valence_spin_splitting_coefficient_α_eV_Å": 0, "conduction_spin_splitting_meV": 0, "conduction_spin_splitting_coefficient_α_eV_Å": 0}, "structure": {"cell": {"a": 4.376, "b": 14.191, "c": 6.366, "beta": 103.09}, "sites": [["Li", "2e", 0.0039, 0.25, 0.462], ["Sr", "4f", 0.3336, 0.0823, 0.192], ["B", "2e", 0.7961, 0.25, 0.0016], ["B", "4f", 0.0513, 0.0758, 0.6746], ["B", "4f", 0.4376, 0.6616, 0.3273], ["O", "2e", 0.0385, 0.25, 0.173], ["O", "2e", 0.634, 0.25, 0.5762], ["O", "4f", 0.1734, 0.0092, 0.8164], ["O", "4f", 0.2235, 0.1429, 0.5944], ["O", "4f", 0.2754, 0.5818, 0.4046], ["O", "4f", 0.3377, 0.666, 0.0897]], "relaxed_in": "r²SCAN", "starting_structure": "a guess, made by putting other elements into another crystal's structure, and relaxing or resizing it with learned potentials"}, "ground_state": {"method": "r²SCAN", "program": "dft", "energy_above_hull_meV_per_atom": 3, "magnetic_order": "none"}, "notes_on_the_results": {"notes": ["Without the coupling, neither edge is a threefold level that lies clear of the other bands, so no split-off energy is given."]}, "run_times": {"this_property": ["r²SCAN+SOC single point with band energies (36 atoms, 24 k-points, with a search for the band edges over many further k-points): 25 s on 16 vCPUs (Intel Xeon)."]}}